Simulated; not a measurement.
{"material": "amorphous SiO₂/largely crystalline HfO₂ with an oxide layer of 75% Ho and 25% Gd", "family": "dipole layers between amorphous silica and largely crystalline hafnia", "design": {"dopant": "Ho", "codopant": "Gd", "share": 25}, "added_cations_1e14_per_cm2": {"Gd": 1.81, "Ho": 5.44}, "method": "Learned potentials made this structure. NEP89 quenched the two films, and PET-MAD relaxed them, and then, with every mass set to 25 u, melted the middle of the stack at 5000 K, held it at 3200 K for 4.5 ps, cooled it to 1400 K in 9 ps and then to 100 K, and relaxed it. r²SCAN in VASP at 420 eV (PAW, Γ point, dipole correction) then relaxed it for up to 12 steps, towards 0.12 eV/Å. Atoms tagged 0 stayed where the potentials put them, and those tagged 2 moved as one body. A threshold shift is the vacuum step of a blank, which is the same stack with a layer of HfO₂, less this stack's. The learned potential is poor for open 4f shells, so it melted Y in place of Gd, and only the DFT relaxation tells the two apart. There Gd is trivalent, with its 4f electrons held in the core, so their levels are left out of the gap. The learned potential is poor for open 4f shells, so it melted Y in place of Ho, and only the DFT relaxation tells the two apart. There Ho is trivalent, with its 4f electrons held in the core, so their levels are left out of the gap. Our DFT code has no PAW file of Eu, Gd or Yb with 4f in the core, so VASP calculated these cells. The undoped ones are our DFT code's.", "check_against_measurements": "This method missed its check: for six elements, differences between mean shifts were 0.32 V off, where 0.25 was allowed and predicting no change gives 0.44. That supports a large change's direction, and not its size. The other quantities are unchecked. Measured with Gd alone, in other stacks: about −0.35 V from a cap of unknown dose, though +0.11 V without the gate's silicon overlayer (Caraveo-Frescas et al., Applied Physics Letters, 2012). No measured shift was compared for Ho.", "limits": "There is no silicon channel, gate metal or fixed charge, and the layer was put at the interface by hand. The potentials have no explicit long-range electrostatics. PET-MAD's energies favour large dipoles more than r²SCAN's do, so it probably exaggerates differences between layers. The slab's free faces can set its gap. The melt's height is fixed by an assumed volume for each oxide, which the added thickness mostly repeats.", "note": "This is one small glass. Its step scatters from glass to glass by 0.6 to 1.2 V, depending on the layer, so only the mean of many is a prediction. A state's shares are of its weight inside VASP's PAW spheres, and another division would give other shares.", "caution": "Some of these results are doubtful; see the notes after them.", "zero_of_the_shifts": "The blank only adds HfO₂ to HfO₂, which should shift nothing, yet its vacuum step lies 0.26 ± 0.05 V from that of the stack with no layer, for an unknown cause. So the zero of these shifts is unsure by about that much, and those from the blank were mostly more negative than the measured ones. This layer's mean shift is negative from the blank and positive from the stack with no layer, so the calculation doesn't show which way it moves a threshold.", "threshold_shift_of_all_cells_V": {"mean": -0.245, "standard_error": 0.076, "cells": 127, "mean_from_the_stack_with_no_layer": 0.015}, "r2SCAN": {"vacuum_step_hafnia_less_silica_eV": -1.242, "slab_gap_eV": 4.494, "highest_filled_state_shares": {"O": 0.91, "Si": 0.0, "Hf": 0.04, "Ho": 0.04, "Gd": 0.02}, "lowest_empty_state_shares": {"O": 0.14, "Si": 0.0, "Hf": 0.85, "Ho": 0.0, "Gd": 0.0}, "threshold_shift_V": 0.468, "largest_force_left_eV_per_angstrom": 0.264, "dopants": {"Gd": {"effective_coordination_number": 5.35, "oxygen_bond_angstrom": 2.311, "share_of_its_oxygens_on_Si": 0.5, "share_of_its_oxygens_on_Hf": 0.67}, "Ho": {"effective_coordination_number": 5.06, "oxygen_bond_angstrom": 2.233, "share_of_its_oxygens_on_Si": 0.35, "share_of_its_oxygens_on_Hf": 0.62}}, "Si_O_Si_bridges": 42, "oxygens_on_one_Si": 12, "O_O_bonds": 0}, "structure_from_the_learned_potentials": {"cell_angstrom": [10.5, 10.5, 29.0], "elements": "O O O O O O Si O O O O Si O Si O O O O O O Si Si O O O Si O O Si Si O O Si O O O Si Si O O O Si O Si O Si O O O O O Si Si Si O O Si Si O Si O Si O Si O O O Si O O O Si O O O Hf O O O Hf Hf Hf O O O Hf Hf O O O O O O O O O O O Hf O O Hf O Hf O Hf O O Hf Hf O O Hf O O Hf Hf Hf O O O O O Hf Hf Hf O O O O O O Hf O O O Hf Hf O O Hf Hf O O O Ho O O Ho Ho O O O Ho O O O O Gd Gd Ho O O Ho", "tags": "10001101011011010100010001101011110100110100101110011000110110110010001012112222121121221212222111111221211221212112211222212111121221121112221211111111111111111111", "positions_angstrom": [[1.376, 4.284, 16.989], [0.661, 9.747, 8.092], [6.392, 0.08, 5.827], [7.056, 6.276, 7.716], [9.474, 1.468, 11.779], [6.618, 4.535, 9.774], [3.548, 4.322, 8.338], [1.401, 0.495, 12.603], [1.014, 5.761, 5.469], [8.904, 8.103, 8.975], [3.863, 7.141, 11.61], [2.032, 4.522, 5.768], [1.772, 9.122, 10.478], [7.662, 9.01, 9.476], [0.21, 8.219, 5.974], [8.554, 2.279, 9.425], [8.786, 9.761, 6.816], [3.616, 5.491, 9.432], [6.623, 9.384, 8.241], [3.448, 2.837, 8.986], [7.683, 5.137, 8.647], [6.715, 2.184, 12.869], [4.848, 4.446, 7.369], [6.923, 8.059, 5.891], [3.56, 4.6, 5.116], [9.848, 6.822, 9.276], [4.708, 4.571, 11.586], [0.083, 6.417, 7.88], [1.57, 10.211, 9.373], [8.781, 2.547, 7.841], [6.897, 8.406, 10.755], [2.138, 5.156, 11.52], [10.342, 6.85, 12.202], [7.74, 1.936, 14.102], [0.452, 0.403, 5.713], [2.023, 4.288, 14.022], [10.4, 6.648, 6.27], [6.131, 1.59, 6.394], [1.152, 2.898, 12.024], [7.752, 6.076, 15.592], [1.228, 3.154, 5.319], [1.246, 4.423, 12.618], [7.602, 1.926, 6.953], [0.953, 1.858, 6.28], [0.235, 6.912, 10.612], [5.069, 4.354, 5.762], [8.788, 5.678, 9.687], [5.26, 2.083, 13.54], [7.08, 3.755, 12.444], [2.431, 1.623, 6.889], [10.278, 2.245, 7.334], [0.586, 1.407, 11.58], [8.332, 1.254, 10.646], [3.51, 1.493, 8.081], [5.62, 2.829, 5.442], [5.017, 1.381, 7.548], [7.268, 7.674, 12.168], [6.303, 4.77, 11.365], [8.871, 6.285, 5.784], [3.59, 5.695, 11.049], [0.871, 1.073, 10.022], [7.275, 6.494, 6.125], [6.752, 6.162, 11.98], [9.744, 7.886, 16.776], [2.263, 4.556, 7.38], [8.531, 4.134, 7.709], [8.427, 10.322, 9.982], [10.399, 9.663, 6.646], [6.222, 5.468, 5.37], [3.064, 0.186, 8.891], [0.974, 7.492, 13.106], [7.186, 9.444, 6.706], [0.648, 9.194, 19.999], [4.097, 10.28, 23.872], [0.985, 0.152, 16.111], [9.257, 8.147, 19.77], [9.333, 2.633, 21.87], [7.593, 7.839, 23.826], [7.599, 10.282, 23.875], [5.844, 3.88, 23.454], [6.091, 7.969, 19.767], [7.596, 1.222, 22.349], [10.052, 1.574, 17.661], [2.929, 8.006, 15.135], [4.095, 2.587, 23.822], [2.281, 2.764, 19.831], [4.099, 6.467, 22.348], [9.346, 0.103, 22.061], [2.335, 1.538, 18.16], [4.094, 5.03, 23.88], [10.277, 5.202, 12.725], [2.339, 2.626, 21.869], [0.6, 5.026, 23.884], [9.341, 7.88, 21.869], [5.848, 0.104, 22.057], [3.829, 3.934, 19.461], [10.16, 2.641, 15.108], [9.026, 8.593, 15.533], [4.357, 5.567, 18.369], [6.001, 6.957, 17.951], [3.518, 10.295, 13.766], [5.849, 9.132, 23.447], [5.842, 2.63, 21.866], [1.211, 2.414, 16.324], [7.594, 5.031, 23.884], [0.413, 5.52, 18.326], [4.06, 1.446, 20.234], [0.59, 2.584, 23.825], [9.343, 3.881, 23.459], [5.734, 2.744, 19.717], [5.848, 5.351, 22.064], [4.176, 6.736, 20.197], [7.596, 6.47, 22.354], [2.927, 1.881, 15.446], [0.787, 4.018, 19.661], [2.35, 9.129, 23.447], [0.6, 6.464, 22.352], [2.857, 9.882, 15.562], [5.453, 1.695, 18.047], [2.355, 7.876, 21.862], [7.589, 2.588, 23.827], [4.103, 7.837, 23.82], [9.348, 5.354, 22.072], [0.747, 0.058, 18.463], [4.096, 1.218, 22.347], [7.479, 5.293, 17.413], [0.502, 6.705, 20.048], [7.478, 1.86, 20.141], [0.638, 1.365, 20.169], [0.605, 7.835, 23.819], [4.553, 10.228, 16.566], [2.348, 5.348, 22.062], [9.347, 9.133, 23.452], [2.414, 9.406, 18.098], [7.249, 3.56, 16.266], [0.598, 10.276, 23.878], [2.406, 7.986, 19.688], [4.058, 0.245, 18.456], [9.915, 9.149, 17.83], [2.344, 0.1, 22.058], [0.595, 1.216, 22.352], [2.346, 3.88, 23.454], [9.149, 4.464, 18.199], [5.849, 7.879, 21.862], [8.953, 6.968, 17.952], [5.896, 1.692, 15.852], [8.885, 7.525, 12.372], [7.598, 9.229, 19.58], [9.218, 0.541, 15.589], [6.833, 8.312, 15.523], [4.404, 9.191, 19.63], [6.642, 8.384, 13.453], [2.439, 6.492, 18.299], [2.599, 8.722, 12.38], [7.686, 6.736, 20.286], [0.454, 6.851, 16.528], [7.193, 10.494, 15.957], [4.174, 5.255, 16.484], [8.497, 4.061, 14.55], [2.365, 5.973, 15.569], [9.384, 2.702, 19.533], [6.933, 1.382, 11.477], [6.193, 4.46, 18.791], [3.061, 1.907, 13.342]]}, "structure_after_r2SCAN": {"cell_angstrom": [10.5, 10.5, 29.0], "elements": "O O O O O O Si O O O O Si O Si O O O O O O Si Si O O O Si O O Si Si O O Si O O O Si Si O O O Si O Si O Si O O O O O Si Si Si O O Si Si O Si O Si O Si O O O Si O O O Si O O O Hf O O O Hf Hf Hf O O O Hf Hf O O O O O O O O O O O Hf O O Hf O Hf O Hf O O Hf Hf O O Hf O O Hf Hf Hf O O O O O Hf Hf Hf O O O O O O Hf O O O Hf Hf O O Hf Hf O O O Ho O O Ho Ho O O O Ho O O O O Gd Gd Ho O O Ho", "tags": "10001101011011010100010001101011110100110100101110011000110110110010001012112222121121221212222111111221211221212112211222212111121221121112221211111111111111111111", "positions_angstrom": [[1.517, 4.434, 16.729], [0.661, 9.747, 8.092], [6.392, 0.08, 5.827], [7.056, 6.276, 7.716], [9.405, 1.376, 11.773], [6.578, 4.533, 9.709], [3.548, 4.322, 8.338], [1.273, 0.313, 12.692], [1.014, 5.761, 5.469], [8.917, 8.063, 8.919], [3.804, 6.976, 11.759], [2.032, 4.522, 5.768], [1.846, 9.0, 10.419], [7.67, 8.948, 9.437], [0.21, 8.219, 5.974], [8.565, 2.238, 9.412], [8.786, 9.761, 6.816], [3.605, 5.482, 9.445], [6.623, 9.384, 8.241], [3.448, 2.837, 8.986], [7.683, 5.137, 8.647], [6.757, 2.138, 12.709], [4.848, 4.446, 7.369], [6.923, 8.059, 5.891], [3.56, 4.6, 5.116], [9.851, 6.794, 9.264], [4.708, 4.456, 11.556], [0.083, 6.417, 7.88], [1.592, 10.139, 9.374], [8.781, 2.547, 7.841], [6.904, 8.274, 10.671], [2.147, 4.927, 11.499], [10.355, 6.717, 12.124], [7.775, 1.904, 13.935], [0.452, 0.403, 5.713], [1.859, 4.213, 14.023], [10.4, 6.648, 6.27], [6.131, 1.59, 6.394], [1.122, 2.729, 12.002], [7.859, 6.225, 15.26], [1.228, 3.154, 5.319], [1.168, 4.254, 12.567], [7.602, 1.926, 6.953], [0.953, 1.858, 6.28], [0.3, 6.842, 10.557], [5.069, 4.354, 5.762], [8.78, 5.665, 9.703], [5.323, 2.136, 13.399], [7.152, 3.683, 12.246], [2.431, 1.623, 6.889], [10.278, 2.245, 7.334], [0.514, 1.234, 11.644], [8.321, 1.174, 10.585], [3.51, 1.493, 8.081], [5.62, 2.829, 5.442], [5.017, 1.381, 7.548], [7.287, 7.605, 12.11], [6.29, 4.729, 11.299], [8.871, 6.285, 5.784], [3.566, 5.579, 11.07], [0.863, 0.939, 10.092], [7.275, 6.494, 6.125], [6.739, 6.089, 11.982], [9.812, 8.088, 16.372], [2.263, 4.556, 7.38], [8.531, 4.134, 7.709], [8.464, 10.235, 9.962], [10.399, 9.663, 6.646], [6.222, 5.468, 5.37], [3.064, 0.186, 8.891], [1.032, 7.209, 13.076], [7.186, 9.444, 6.706], [0.745, 9.462, 19.546], [4.192, 10.556, 23.398], [1.054, 0.44, 15.779], [9.338, 8.422, 19.316], [9.428, 2.91, 21.396], [7.688, 8.116, 23.352], [7.694, 10.559, 23.401], [5.939, 4.157, 22.98], [6.182, 8.25, 19.321], [7.691, 1.499, 21.875], [10.079, 1.799, 17.268], [2.816, 8.309, 14.761], [4.19, 2.863, 23.348], [2.364, 3.019, 19.358], [4.194, 6.743, 21.874], [9.441, 0.379, 21.587], [2.438, 1.786, 17.701], [4.189, 5.306, 23.406], [10.212, 5.054, 12.538], [2.434, 2.903, 21.395], [0.694, 5.303, 23.41], [9.436, 8.157, 21.395], [5.943, 0.38, 21.583], [3.895, 4.183, 18.949], [10.145, 2.798, 14.739], [9.152, 8.781, 15.094], [4.441, 5.84, 17.933], [6.08, 7.248, 17.494], [3.685, 10.345, 13.34], [5.944, 9.408, 22.973], [5.937, 2.907, 21.392], [1.316, 2.694, 15.768], [7.689, 5.308, 23.41], [0.567, 5.711, 17.984], [4.128, 1.725, 19.795], [0.684, 2.861, 23.351], [9.438, 4.158, 22.985], [5.811, 3.023, 19.292], [5.943, 5.628, 21.59], [4.283, 7.001, 19.736], [7.691, 6.746, 21.88], [2.962, 1.923, 14.906], [0.862, 4.272, 19.362], [2.445, 9.405, 22.973], [0.695, 6.74, 21.878], [2.904, 10.19, 15.19], [5.534, 1.92, 17.683], [2.45, 8.152, 21.388], [7.684, 2.865, 23.353], [4.198, 8.114, 23.346], [9.442, 5.631, 21.598], [0.836, 0.336, 18.011], [4.191, 1.494, 21.873], [7.585, 5.51, 17.087], [0.591, 6.982, 19.611], [7.566, 2.156, 19.69], [0.744, 1.63, 19.714], [0.7, 8.111, 23.345], [4.612, 10.502, 16.173], [2.443, 5.625, 21.588], [9.442, 9.41, 22.978], [2.511, 9.67, 17.664], [7.31, 3.727, 16.027], [0.692, 10.552, 23.404], [2.487, 8.265, 19.233], [4.126, 0.508, 18.058], [10.046, 9.372, 17.387], [2.439, 0.377, 21.584], [0.69, 1.493, 21.878], [2.44, 4.157, 22.98], [9.271, 4.755, 17.835], [5.944, 8.156, 21.388], [8.892, 7.298, 17.52], [6.08, 1.76, 15.607], [8.911, 7.418, 12.272], [7.692, 9.507, 19.19], [9.316, 0.678, 15.314], [6.968, 8.441, 15.397], [4.485, 9.45, 19.211], [6.68, 8.388, 13.344], [2.527, 6.76, 17.873], [2.591, 8.641, 12.366], [7.76, 7.004, 19.822], [0.47, 6.986, 16.201], [7.341, 10.576, 15.872], [4.259, 5.582, 16.047], [8.468, 4.214, 14.235], [2.367, 6.212, 15.178], [9.478, 2.941, 19.079], [6.879, 1.293, 11.338], [6.254, 4.761, 18.426], [3.259, 1.825, 12.864]]}, "notes_on_the_results": {"known_limit": "Where our DFT code holds a lanthanide's 4f shell in the core, it uses pslibrary's PAW files with an added f projector. That projector was set by agreement with VASP, so a repeat in VASP isn't wholly independent. "}, "run_times": ["melt and quench of 2 cells with the learned potential PET-MAD, 64 runs (164 atoms): 2,476 to 5,236 s each on 4 vCPUs (AMD EPYC, Intel Xeon).", "r²SCAN relaxation in VASP, 128 runs (164 atoms): 1,748 to 6,874 s each on 16 vCPUs (AMD EPYC, Intel Xeon).", "HSE06 single point in VASP, 4 runs (164 atoms): 1,313 to 2,103 s each on 16 vCPUs (AMD EPYC, Intel Xeon)."]}